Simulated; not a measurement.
{"formula": "La2MnPt9", "space_group": "P4/mmm", "property": "relaxed structure and formation energy", "method": {"name": "r²SCAN", "program": "our DFT code", "known_error": "On magnetic metals in our tests, it missed measured formation enthalpies by 0.08 eV per atom and volumes by 2% on average. Its competing phases and elements may have used any of our builds. Put on one zero, their energies agreed within 0.13 meV per atom in nine of ten, but about one magnetic run in fifty ended in another state."}, "notes": ["A learned potential took the relaxation's first steps, and DFT finished it. No distortion of lower symmetry was looked for, except any that an order of spins or orbitals brings, so the crystal may be unstable against one.", "The values with spin–orbit coupling rest on a further run, with no atom moved and the spins started along c. All the others leave it out. In our tests on six compounds, our DFT code and VASP differed by 0.01 eV per atom on average in the coupling's effect on the formation energy.", "The hull is built from a list of measured and predicted phases of these elements, in the same method. Most of those were relaxed by a learned potential and then loosely by DFT, which in a few left the potential's cell as it was.", "In our tests the cohesive energies of 22 transition metals missed by 0.4 eV per atom on average, and a compound carries its elements' errors in proportion.", "The states at the Fermi level are averaged over about 0.1 eV.", "A label such as Pt1 counts that element's sites, in the structure's order.", "The formation energy is relative to double hcp La, antiferromagnetic δ-Mn (lower in r²SCAN than its usual form) and fcc Pt.", "Our list of phases has no other structure of this formula, so none was compared.", "r²SCAN can give a metal moments that are too large, or that the real one lacks, and can choose the wrong order."], "values": {"formation_energy_eV_per_atom": -0.722, "energy_above_hull_meV_per_atom": 163, "cohesive_energy_eV_per_atom": 5.91, "band_gap_eV": 0.0, "states_at_fermi_level_per_eV_per_atom": 0.72, "unenhanced_sommerfeld_coefficient_mJ_per_K2_per_mol_of_atoms": 1.69, "density_g_per_cm3": 16.49, "volume_Å3_per_atom": 17.53, "magnetic_order": "antiferromagnetic", "kind_of_order_is_decided_in_this_method": true, "net_moment_μB_per_formula_unit": 0.0, "formation_energy_with_spin_orbit_eV_per_atom": -0.674, "band_gap_with_spin_orbit_eV": 0.0, "states_at_fermi_level_with_spin_orbit_per_eV_per_atom": 0.73, "dimensions_of_bonding": 3, "is_polar": false, "nearest_neighbours_Å": {"Mn–Pt": 2.74, "Pt–Pt": 2.74, "La–Pt": 2.93}, "neighbours": {"La": "12 Pt (4 at 2.93, 4 at 2.98 and 4 at 3.01 Å) [cuboctahedron]", "Mn": "12 Pt (8 at 2.74 and 4 at 2.93 Å) [cuboctahedron]", "Pt1": "8 Pt at 2.74 Å and 4 Mn at 2.93 Å [cuboctahedron]", "Pt2": "8 Pt (4 at 2.93 and 4 at 3.00 Å) and 4 La at 2.98 Å [cuboctahedron]", "Pt3": "4 La at 2.93 Å and 8 Pt at 3.00 Å [cuboctahedron]", "Pt4": "2 Mn at 2.74 Å, 8 Pt (2 at 2.74, 4 at 2.93 and 2 at 3.00 Å) and 2 La at 3.01 Å [cuboctahedron]"}, "shortest_distances_of_other_pairs_Å": {"La–Mn": 3.99}, "lowest_mixture_of_other_formulas": [{"formula": "La2Pt7", "space_group": "R-3m", "share_of_atoms": 0.5, "formation_energy_eV_per_atom": -0.962, "structure_is_by_analogy": true}, {"formula": "LaPt5", "space_group": "P6/mmm", "share_of_atoms": 0.333, "formation_energy_eV_per_atom": -0.83, "structure_is_from": "the Materials Project"}, {"formula": "MnPt", "space_group": "P4/mmm", "share_of_atoms": 0.167, "formation_energy_eV_per_atom": -0.76, "structure_is_from": "the Materials Project"}], "energy_above_that_mixture_meV_per_atom": 163}, "structure": {"cell": {"a": 4.138, "c": 12.286}, "sites": [["La", "2g", 0, 0, 0.325], ["Mn", "1a", 0, 0, 0], ["Pt", "1c", 0.5, 0.5, 0], ["Pt", "2e", 0, 0.5, 0.5], ["Pt", "2h", 0.5, 0.5, 0.3234], ["Pt", "4i", 0, 0.5, 0.1468]], "relaxed_in": "r²SCAN", "before_relaxation": {"source": "a guess, made by putting other elements into a known structure and scaling its cell", "space_group": "P4/mmm", "cell": {"a": 4.188, "c": 12.064}, "sites": [["La", "2g", 0, 0, 0.3221], ["Mn", "1a", 0, 0, 0], ["Pt", "1c", 0.5, 0.5, 0], ["Pt", "2e", 0, 0.5, 0.5], ["Pt", "2h", 0.5, 0.5, 0.3252], ["Pt", "4i", 0, 0.5, 0.148]]}}, "run_times": {"relaxation_and_ground_state": ["The learned potential PET-OMat, first guess at the structure, which DFT may not use (12 atoms): 8 s on 4 vCPUs (AMD EPYC).", "Our DFT code, r²SCAN single point, 3 runs (12 atoms, spin-polarised): from 20 s (50 k-points) to 38 s (256 k-points, light settings) on 4 vCPUs (Intel Xeon), summing to 92 s.", "Our DFT code, r²SCAN single point, 7 runs (spin-polarised): from 12 s (24 atoms, 100 k-points, light settings) to 55 s (24 atoms, 128 k-points, light settings) on 16 vCPUs, summing to 3.2 min.", "Our DFT code, r²SCAN relaxation (12 atoms, 243 k-points, spin-polarised, 5 steps): 12 s on 16 vCPUs (AMD EPYC).", "Our DFT code, r²SCAN single point with band energies (24 atoms, 216 k-points, bands at 117 k-points, spin-polarised): 79 s on 16 vCPUs (AMD EPYC).", "Our DFT code, r²SCAN single point with density of states (24 atoms, 48 k-points, 384-point k-mesh for the density of states, spin-polarised): 47 s on 16 vCPUs (Intel Xeon).", "Our DFT code, r²SCAN+SOC single point with density of states (24 atoms, 48 k-points, 384-point k-mesh for the density of states): 2.5 min on 16 vCPUs (AMD EPYC).", "Together these used 2.2 vCPU-hours."]}}